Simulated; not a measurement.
{"material": "amorphous SiO₂/largely crystalline HfO₂ with an oxide layer of 50% Rb and 50% Ta", "family": "dipole layers between amorphous silica and largely crystalline hafnia", "design": {"dopant": "Rb", "codopant": "Ta", "share": 50}, "added_cations_1e14_per_cm2": {"Rb": 3.63, "Ta": 3.63}, "method": "Learned potentials made this structure. NEP89 quenched the two films, and PET-MAD relaxed them, and then, with every mass set to 25 u, melted the middle of the stack at 5000 K, held it at 3200 K for 4.5 ps, cooled it to 1400 K in 9 ps and then to 100 K, and relaxed it. r²SCAN at 500 eV (PAW, Γ point, dipole correction) then relaxed it for up to 12 steps, towards 0.12 eV/Å. Atoms tagged 0 stayed where the potentials put them, and those tagged 2 moved as one body. The undoped stacks' and crystalline oxides' values were calculated beforehand in the DFT code, with the same PAW files. A threshold shift is the vacuum step of a blank, which is the same stack with a layer of HfO₂, less this stack's.", "check_against_measurements": "This method missed its check: for six elements, differences between mean shifts were 0.32 V off, where 0.25 was allowed and predicting no change gives 0.44. That supports a large change's direction, and not its size. The other quantities are unchecked. No measured shift was compared for Rb.", "limits": "There is no silicon channel, gate metal or fixed charge, and the layer was put at the interface by hand. The potentials have no explicit long-range electrostatics. PET-MAD's energies favour large dipoles more than r²SCAN's do, so it probably exaggerates differences between layers. The slab's free faces can set its gap. The melt's height is fixed by an assumed volume for each oxide, which the added thickness mostly repeats.", "note": "This is one small glass. Its step scatters from glass to glass by 0.6 to 1.2 V, depending on the layer, so only the mean of many is a prediction. A state's shares are as the DFT code divides it among the atoms, and another division would give other shares.", "zero_of_the_shifts": "The blank only adds HfO₂ to HfO₂, which should shift nothing, yet its vacuum step lies 0.26 ± 0.05 V from that of the stack with no layer, for an unknown cause. So the zero of these shifts is unsure by about that much, and those from the blank were mostly more negative than the measured ones.", "threshold_shift_of_all_cells_V": {"mean": -1.18, "standard_error": 0.084, "cells": 128, "mean_from_the_stack_with_no_layer": -0.916}, "r2SCAN": {"vacuum_step_hafnia_less_silica_eV": -0.462, "slab_gap_eV": 3.451, "highest_filled_state_shares": {"Si": 0.04, "O": 0.95, "Hf": 0.0, "Ta": 0.0, "Rb": 0.01}, "lowest_empty_state_shares": {"Si": 0.03, "O": 0.34, "Hf": 0.01, "Ta": 0.62, "Rb": 0.0}, "threshold_shift_V": -1.143, "largest_force_left_eV_per_angstrom": 0.089, "dopants": {"Rb": {"effective_coordination_number": 5.97, "oxygen_bond_angstrom": 2.968, "share_of_its_oxygens_on_Si": 0.62, "share_of_its_oxygens_on_Hf": 0.29}, "Ta": {"effective_coordination_number": 4.52, "oxygen_bond_angstrom": 1.903, "share_of_its_oxygens_on_Si": 0.5, "share_of_its_oxygens_on_Hf": 0.19}}, "Si_O_Si_bridges": 43, "oxygens_on_one_Si": 10, "O_O_bonds": 0}, "structure_from_the_learned_potentials": {"cell_angstrom": [10.5, 10.5, 30.0], "elements": "Si Si O O Si O O Si O Si Si Si O O O O Si Si O O O O Si O O O O O Si O Si O O O O O Si O Si O Si O O O O O O O O O Si O Si Si Si Si O Si O O O O O Si Si O O O O O O Si O Hf O Hf O O O O O O O O O Hf O Hf Hf O O O O O O Hf Hf O Hf Hf O O O O O O Hf Hf O Hf Hf Hf O O Hf O Hf O O Hf O Hf O O Hf Hf O Hf O O O O O O Hf O O O O Hf O Hf O O Ta O O O Rb Ta Ta O Rb O O O Ta Rb O O O O Rb O", "tags": "01100001000110100010110101011010010101101011100000010111000111101101010122212111112121121221121211112112222111212221222222221211222111221122111111111111111111111111", "positions_angstrom": [[4.136, 7.156, 6.477], [7.475, 9.594, 13.225], [7.768, 2.38, 11.004], [8.192, 3.64, 8.796], [0.783, 10.255, 6.129], [3.46, 0.611, 9.161], [5.888, 6.121, 8.696], [4.072, 6.344, 11.772], [10.328, 5.417, 8.074], [1.398, 2.364, 6.623], [1.23, 7.497, 6.048], [7.477, 7.595, 15.853], [8.464, 9.436, 11.877], [1.045, 3.868, 6.199], [2.626, 2.717, 10.343], [9.166, 0.664, 8.994], [3.33, 0.616, 7.554], [4.938, 7.411, 9.093], [5.15, 6.363, 12.968], [4.761, 0.127, 7.015], [8.341, 5.008, 13.525], [3.771, 1.909, 14.12], [5.347, 4.935, 7.674], [3.238, 0.42, 11.771], [4.253, 4.158, 8.583], [2.196, 0.305, 20.806], [7.31, 9.97, 7.23], [1.229, 6.403, 10.105], [9.303, 8.192, 11.188], [4.71, 5.647, 6.358], [8.785, 3.38, 10.249], [0.608, 2.029, 8.004], [0.932, 1.259, 5.494], [1.1, 0.545, 10.22], [3.703, 7.352, 8.036], [3.811, 4.897, 11.092], [5.804, 9.42, 7.299], [5.163, 2.625, 10.391], [9.134, 5.584, 12.293], [8.168, 1.87, 6.849], [0.04, 1.426, 9.384], [9.794, 10.191, 6.726], [8.055, 0.579, 13.816], [5.994, 1.723, 12.698], [2.626, 6.859, 12.354], [0.265, 6.257, 5.605], [1.03, 7.616, 7.678], [5.348, 8.243, 6.23], [2.071, 10.156, 7.148], [5.714, 8.797, 8.802], [7.937, 3.423, 7.222], [10.215, 2.676, 10.325], [8.584, 0.428, 7.473], [2.629, 1.079, 10.444], [3.932, 3.65, 10.082], [1.161, 6.795, 11.693], [6.418, 3.913, 7.045], [10.377, 4.962, 6.512], [2.784, 7.264, 5.62], [4.496, 7.394, 10.624], [0.347, 8.229, 11.792], [8.958, 4.798, 10.914], [6.967, 3.172, 14.587], [0.256, 6.779, 8.843], [6.298, 2.768, 11.496], [8.48, 7.015, 11.916], [2.973, 2.084, 6.924], [9.579, 7.751, 9.595], [0.846, 8.879, 5.278], [0.241, 5.758, 12.544], [8.918, 4.305, 6.267], [6.881, 1.646, 14.095], [3.613, 0.333, 24.658], [10.233, 7.33, 23.194], [6.099, 2.081, 22.894], [8.703, 5.596, 20.627], [6.097, 5.58, 22.901], [4.735, 7.38, 20.94], [9.983, 5.622, 19.113], [7.155, 1.918, 19.003], [7.491, 4.044, 20.234], [4.717, 4.425, 14.719], [0.848, 9.079, 22.902], [2.241, 3.896, 20.794], [0.846, 5.581, 22.908], [0.798, 7.33, 19.49], [7.434, 0.357, 20.989], [2.32, 2.081, 24.286], [5.973, 0.349, 19.578], [8.862, 3.829, 24.663], [8.822, 2.086, 22.699], [7.204, 9.317, 19.034], [9.94, 0.303, 21.02], [3.575, 2.088, 22.702], [7.49, 7.159, 20.232], [10.233, 3.831, 23.191], [3.257, 2.089, 20.597], [1.943, 8.971, 19.035], [0.768, 3.875, 19.365], [8.571, 2.095, 20.539], [6.098, 9.08, 22.899], [3.278, 2.458, 16.627], [9.946, 3.833, 21.063], [3.574, 9.079, 22.706], [3.611, 3.83, 24.661], [8.82, 5.58, 22.706], [2.319, 5.579, 24.291], [3.316, 9.048, 20.587], [4.673, 9.198, 19.036], [8.587, 9.105, 20.554], [2.319, 9.079, 24.289], [0.751, 0.276, 19.333], [8.862, 0.333, 24.653], [8.86, 7.33, 24.664], [7.568, 9.079, 24.287], [9.956, 7.357, 21.086], [10.236, 0.331, 23.186], [6.42, 3.829, 24.712], [3.57, 5.58, 22.704], [7.57, 2.081, 24.283], [3.61, 7.33, 24.659], [4.986, 0.331, 23.188], [6.423, 0.332, 24.712], [1.17, 3.829, 24.718], [3.481, 5.622, 20.507], [7.568, 5.579, 24.289], [5.847, 1.036, 15.209], [5.833, 3.618, 19.11], [1.173, 0.332, 24.712], [1.17, 7.332, 24.722], [6.42, 7.331, 24.715], [2.192, 7.302, 20.946], [4.686, 0.297, 21.12], [5.061, 5.632, 18.994], [4.982, 3.83, 23.187], [8.822, 9.077, 22.704], [4.742, 3.825, 20.95], [9.939, 2.068, 19.152], [0.848, 2.082, 22.899], [4.983, 7.328, 23.188], [1.916, 2.093, 19.042], [5.939, 7.607, 18.961], [9.963, 9.054, 19.119], [2.04, 5.698, 19.005], [4.803, 2.777, 15.642], [5.899, 9.711, 12.907], [0.697, 2.117, 15.001], [6.276, 7.851, 16.969], [8.554, 10.475, 16.854], [1.38, 2.137, 16.633], [6.336, 5.044, 13.813], [3.336, 9.603, 14.349], [0.566, 10.041, 14.062], [6.285, 4.261, 12.041], [0.686, 3.713, 17.337], [5.797, 3.468, 17.093], [4.263, 0.262, 13.386], [9.141, 4.756, 16.156], [6.804, 6.25, 15.158], [7.616, 8.633, 14.52], [8.899, 7.488, 16.483], [0.756, 0.474, 17.269], [3.837, 7.16, 15.598], [4.639, 1.947, 19.136]]}, "structure_after_r2SCAN": {"cell_angstrom": [10.5, 10.5, 30.0], "elements": "Si Si O O Si O O Si O Si Si Si O O O O Si Si O O O O Si O O O O O Si O Si O O O O O Si O Si O Si O O O O O O O O O Si O Si Si Si Si O Si O O O O O Si Si O O O O O O Si O Hf O Hf O O O O O O O O O Hf O Hf Hf O O O O O O Hf Hf O Hf Hf O O O O O O Hf Hf O Hf Hf Hf O O Hf O Hf O O Hf O Hf O O Hf Hf O Hf O O O O O O Hf O O O O Hf O Hf O O Ta O O O Rb Ta Ta O Rb O O O Ta Rb O O O O Rb O", "tags": "01100001000110100010110101011010010101101011100000010111000111101101010122212111112121121221121211112112222111212221222222221211222111221122111111111111111111111111", "positions_angstrom": [[4.136, 7.156, 6.477], [7.516, 9.546, 13.285], [7.77, 2.341, 10.987], [8.192, 3.64, 8.796], [0.783, 10.255, 6.129], [3.46, 0.611, 9.161], [5.888, 6.121, 8.696], [4.086, 6.335, 11.779], [10.328, 5.417, 8.074], [1.398, 2.364, 6.623], [1.23, 7.497, 6.048], [7.482, 7.547, 15.907], [8.485, 9.405, 11.912], [1.045, 3.868, 6.199], [2.639, 2.725, 10.336], [9.166, 0.664, 8.994], [3.33, 0.616, 7.554], [4.938, 7.411, 9.093], [5.16, 6.338, 12.976], [4.761, 0.127, 7.015], [8.352, 5.019, 13.608], [3.822, 1.882, 14.156], [5.347, 4.935, 7.674], [3.261, 0.463, 11.782], [4.253, 4.158, 8.583], [2.318, 0.497, 20.942], [7.31, 9.97, 7.23], [1.235, 6.393, 10.098], [9.312, 8.159, 11.215], [4.71, 5.647, 6.358], [8.773, 3.369, 10.256], [0.608, 2.029, 8.004], [0.932, 1.259, 5.494], [1.109, 0.561, 10.238], [3.703, 7.352, 8.036], [3.843, 4.89, 11.095], [5.804, 9.42, 7.299], [5.179, 2.622, 10.41], [9.141, 5.552, 12.349], [8.168, 1.87, 6.849], [0.042, 1.427, 9.384], [9.794, 10.191, 6.726], [8.096, 0.543, 13.856], [6.042, 1.675, 12.716], [2.636, 6.835, 12.342], [0.265, 6.257, 5.605], [1.03, 7.616, 7.678], [5.348, 8.243, 6.23], [2.071, 10.156, 7.148], [5.714, 8.797, 8.802], [7.937, 3.423, 7.222], [10.214, 2.676, 10.324], [8.584, 0.428, 7.473], [2.65, 1.092, 10.447], [3.956, 3.648, 10.088], [1.166, 6.768, 11.694], [6.418, 3.913, 7.045], [10.377, 4.962, 6.512], [2.784, 7.264, 5.62], [4.514, 7.389, 10.628], [0.357, 8.203, 11.802], [8.926, 4.757, 10.978], [6.984, 3.133, 14.611], [0.256, 6.779, 8.843], [6.317, 2.74, 11.524], [8.497, 6.981, 11.944], [2.973, 2.084, 6.924], [9.578, 7.732, 9.608], [0.846, 8.879, 5.278], [0.256, 5.717, 12.54], [8.918, 4.305, 6.267], [6.91, 1.602, 14.128], [3.728, 0.527, 24.774], [10.348, 7.524, 23.311], [6.214, 2.275, 23.011], [8.829, 5.786, 20.746], [6.212, 5.774, 23.018], [4.87, 7.566, 21.04], [10.128, 5.817, 19.248], [7.265, 2.121, 19.117], [7.614, 4.258, 20.295], [4.748, 4.373, 14.751], [0.963, 9.273, 23.018], [2.373, 4.093, 20.908], [0.96, 5.776, 23.024], [0.938, 7.516, 19.636], [7.557, 0.539, 21.082], [2.435, 2.276, 24.403], [6.106, 0.533, 19.682], [8.976, 4.024, 24.779], [8.937, 2.28, 22.815], [7.33, 9.492, 19.117], [10.052, 0.505, 21.127], [3.69, 2.282, 22.819], [7.615, 7.345, 20.333], [10.348, 4.025, 23.308], [3.378, 2.274, 20.718], [2.067, 9.167, 19.179], [0.906, 4.089, 19.484], [8.697, 2.296, 20.638], [6.213, 9.274, 23.015], [3.362, 2.408, 16.679], [10.062, 4.018, 21.173], [3.688, 9.273, 22.822], [3.726, 4.024, 24.777], [8.934, 5.774, 22.822], [2.434, 5.774, 24.407], [3.452, 9.246, 20.708], [4.803, 9.377, 19.152], [8.7, 9.282, 20.663], [2.434, 9.273, 24.406], [0.87, 0.46, 19.482], [8.977, 0.527, 24.769], [8.975, 7.525, 24.781], [7.683, 9.273, 24.403], [10.073, 7.551, 21.208], [10.351, 0.525, 23.302], [6.535, 4.023, 24.828], [3.685, 5.774, 22.821], [7.685, 2.276, 24.399], [3.725, 7.524, 24.776], [5.101, 0.525, 23.304], [6.538, 0.527, 24.828], [1.285, 4.023, 24.834], [3.624, 5.812, 20.623], [7.683, 5.773, 24.406], [5.887, 0.994, 15.252], [5.939, 3.794, 19.207], [1.288, 0.526, 24.829], [1.285, 7.527, 24.838], [6.535, 7.525, 24.831], [2.328, 7.49, 21.08], [4.814, 0.485, 21.226], [5.195, 5.803, 19.091], [5.097, 4.024, 23.303], [8.937, 9.271, 22.82], [4.877, 4.011, 21.051], [10.048, 2.274, 19.24], [0.963, 2.276, 23.015], [5.098, 7.522, 23.305], [2.027, 2.276, 19.16], [6.061, 7.786, 19.068], [10.08, 9.223, 19.237], [2.191, 5.898, 19.128], [4.895, 2.751, 15.723], [5.938, 9.671, 12.977], [0.686, 2.3, 15.197], [6.343, 7.942, 17.039], [8.851, 10.229, 16.851], [1.448, 2.283, 16.804], [6.333, 5.032, 13.854], [3.295, 9.596, 14.308], [0.629, 10.773, 13.413], [6.316, 4.224, 12.084], [0.872, 3.942, 17.452], [5.838, 3.518, 17.154], [4.291, 0.244, 13.418], [9.056, 4.58, 16.335], [6.719, 6.25, 15.22], [7.688, 8.582, 14.569], [8.891, 7.306, 16.523], [0.847, 0.616, 17.427], [3.779, 7.196, 15.718], [4.748, 2.131, 19.251]]}, "run_times": ["melt and quench of 2 cells with the learned potential PET-MAD, 64 runs (164 atoms): 2,657 to 6,683 s each on 4 vCPUs (AMD EPYC, Intel Xeon).", "r²SCAN relaxation, 128 runs (164 atoms): 102 to 1,099 s each on 16 vCPUs (AMD EPYC, Intel Xeon).", "HSE06 single point, 4 runs (164 atoms): 450 to 1,037 s each on 16 vCPUs (AMD EPYC, Intel Xeon)."]}